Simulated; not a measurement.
{"formula": "C7H3KN2O6", "space_group": "C2/c", "property": "spin–orbit splittings at the band edges", "method": {"name": "r²SCAN with spin–orbit coupling", "program": "dft", "known_error": "In our tests on 11 semiconductors with no atom heavier than tellurium, r²SCAN's split-off energies were typically 5% under the measured ones (in Carrier and Wei, arXiv:cond-mat/0403409), while its gaps are usually too narrow, and its spin splittings have had only one test against measurement (Sakano et al., arXiv:1205.3005)."}, "notes": ["The bands, and so the gap, were made self-consistent with spin–orbit coupling, with no atom moved.", "The crystal has an inversion, which with time reversal keeps every level twofold, so no band's spins are split.", "Coordinates of k are in the reciprocal axes of the conventional cell.", "The remaining notes are on the crystal's structure and ground state.", "The gap in r²SCAN+rVV10 is typically 20 to 30% too narrow, by our tests."], "caution": "The crystal's structure or ground state is in some doubt; see the notes after the results.", "values": {"r²SCAN_gap_without_the_coupling_eV": 1.99, "r²SCAN_gap_with_the_coupling_eV": 1.99, "valence_top_at": "zone-boundary point k = (0, 1, 0)", "conduction_bottom_at": "zone-boundary point k = (0, 1, 0)", "valence_spin_splitting_meV": 0, "valence_spin_splitting_coefficient_α_eV_Å": 0, "conduction_spin_splitting_meV": 0, "conduction_spin_splitting_coefficient_α_eV_Å": 0}, "structure": {"cell": {"a": 9.814, "b": 17.765, "c": 7.04, "beta": 135.28}, "sites": [["K", "4e", 0, 0.0441, 0.25], ["C", "4e", 0, 0.6258, 0.25], ["C", "4e", 0, 0.7844, 0.25], ["C", "4e", 0, 0.8698, 0.25], ["C", "8f", 0.0584, 0.2549, 0.969], ["C", "8f", 0.061, 0.333, 0.9666], ["O", "8f", 0.0264, 0.0984, 0.9332], ["O", "8f", 0.1292, 0.4427, 0.1962], ["O", "8f", 0.2082, 0.3371, 0.4066], ["N", "8f", 0.137, 0.3739, 0.2058], ["H", "4e", 0, 0.5649, 0.25], ["H", "8f", 0.1038, 0.2246, 0.1397]], "relaxed_in": "r²SCAN+rVV10", "starting_structure": "a measured one from the Crystallography Open Database"}, "ground_state": {"method": "r²SCAN+rVV10", "program": "dft", "energy_above_hull_meV_per_atom": 507, "magnetic_order": "none"}, "notes_on_the_results": {"notes": ["Without the coupling, neither edge is a threefold level that lies clear of the other bands, so no split-off energy is given.", "The remaining notes are on the crystal's structure and ground state.", "Its volume ends 7% smaller than in the measured structure from which it began."]}, "run_times": {"this_property": ["r²SCAN single point (38 atoms, 24 k-points): 13 s on 4 vCPUs (AMD EPYC).", "r²SCAN single point (38 atoms, 105 k-points): 12 s on 16 vCPUs (AMD EPYC).", "r²SCAN single point with band energies, 2 runs (38 atoms, 24 k-points): 7 s (bands at 6 k-points) and 13 s (bands at 69 k-points) on 16 vCPUs (AMD EPYC).", "r²SCAN+SOC single point with band energies (38 atoms, 24 k-points, with a search for the band edges over many further k-points): 24 s on 16 vCPUs (AMD EPYC).", "Together these used 16 vCPU-minutes."]}}